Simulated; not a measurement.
{"step": "cyclo[CH2CH2CH2CH2CH2]* → cyclo[CH2CH2CH2CH2CH]* + H*", "face": "Rh(111)", "about": "Part of a network of reactions for the thermal atomic layer deposition of Rh on itself. The slab was cut from the crystal at rev-vdW-DF2's lattice (a = 3.811 Å), and is 6.6 Å thick, with its lowest 50% of atoms held. In rev-vdW-DF2's tests of this slab with Cl, CO and an adatom, a finer k-mesh than the energies' moved an energy of adsorption by up to 0.01 eV (0.6%), a wider cell (where the site was the same) by 0.04 eV (2.1%), and more held layers by 0.06 eV (3.0%), where the percentages are of those energies' mean size. The clean slab has no moment in rev-vdW-DF2, but r²SCAN+rVV10 has a magnetic state that is 3 meV an atom lower, which isn't used.", "method": "Plane-wave PAW DFT in our DFT code. rev-vdW-DF2 made the structures and vibrations, from starts that learned potentials proposed, and r²SCAN+rVV10, optB88-vdW and RPBE are single points on those structures. optB88-vdW is close kin to rev-vdW-DF2, so their agreement shows little, and RPBE has no dispersion, so it binds large fragments too weakly. A star marks what is adsorbed. Each fragment is alone in its cell on a clean face, where a film that grows is crowded and rough. Energies are electronic, with no zero-point energy unless they say so. The slab is Rh64, with its lowest 32 atoms held, in a cell of 1.01 nm² by 25 Å, with a dipole correction. Its k-mesh is 2×2 shifted for structures and 3×3 shifted for energies, which are extrapolated from a Gaussian smearing of 0.2 eV. Each energy had a search for lower electronic states. rev-vdW-DF2's also tested for a magnet, and the other methods have spin only where it found one. Wavenumbers are with the slab held still, so by the reduced mass the stretch of a bond to one of its atoms is too low, by up to about half where that atom is much the lighter. Reactants and products are each at their lowest found, and apart, from runs that aren't among those timed here. Free molecules and solids were relaxed in rev-vdW-DF2 too, in cells and meshes of their own, and each method has one cutoff for them and the slab. Atoms count as bonded within 1.22 times the sum of their covalent radii plus 0.1 Å, and hollows of different stacking aren't told apart.", "search": "The learned potential PET-MAD began 18 scans and 40 guesses with the bonds half made, and refined the lowest, which it also tried at 24 other places. Another learned potential climbed from 32 copies of the lowest tops. DFT tried 4 of the lowest paths, and a lower one may exist. Moves between sites and conformers are taken to be faster than the step. One calculator jumped between all these structures, which is the likely cause of any warning on its trajectory's energy.", "known_errors": ["Against 15 barriers of small molecules on Ru, Rh, Ir and NiAl, derived from measurements (three are those of functionals that match molecular beams, one of them RPBE), the mean absolute error was 0.41 eV (46% of the mean size) in rev-vdW-DF2, 0.50 (55%) in r²SCAN+rVV10, 0.35 (39%) in optB88-vdW and 0.16 (18%) in RPBE. On average rev-vdW-DF2 put the 7 from the gas 0.56 eV (77%) too low, the 5 splittings on the surface 0.29 eV (31%) too low and the 3 recombinations 0.28 eV (22%) too high. In rev-vdW-DF2, 29 differences between them of over 0.2 eV (0.87 on average) were 58% off, and 86% had the right sign. So rev-vdW-DF2 missed our pass mark (0.2 eV and 25%, with differences under 50% off and 85% right in sign). RPBE met it. Trends between faces are barely tested. No measured case had a halogen, a precursor or a large ligand, or was on Mo or a silicide.", "A random 162 steps were searched again on PET-MAD alone, about three times as hard and from another seed. In rev-vdW-DF2 its top was over 0.1 eV lower (about 14% of a typical barrier) in 24, and that much higher in 11. Only 10 of the lower ones were converged saddles that lead to the products, and those were at most 0.5 eV lower.", "As a test of the program alone, VASP made r²SCAN+rVV10 single points on the same structures for 1099 steps of smaller fragments without spin. Its barriers differed from our DFT code's by a mean 0.004 eV (0.6% of their mean size), and by at most 0.03."], "outcome": "The top is a saddle that was converged on DFT's forces, with a negative curvature along its mode. DFT relaxations from its two sides gave the structures before and after it. Those could stop at 0.05 eV/Å, so either may be a shelf and no true minimum.", "top_above_the_reactants_eV": {"rev-vdW-DF2": 0.6, "r²SCAN+rVV10": 0.58, "optB88-vdW": 0.7, "RPBE": 0.78, "range": "0.20 eV, 30% of their mean size (0.12 eV without RPBE)"}, "top_above_the_free_molecule_eV": {"rev-vdW-DF2": -0.04, "r²SCAN+rVV10": -0.23, "optB88-vdW": -0.02, "RPBE": 1.11, "range": "1.34 eV, 383% of their mean size (0.21 eV without RPBE)", "signs": "differ, but only by RPBE's"}, "reaction_energy_eV": {"rev-vdW-DF2": -0.03, "r²SCAN+rVV10": -0.14, "optB88-vdW": 0.08, "RPBE": 0.35, "range": "0.49 eV, 327% of their mean size (0.22 eV without RPBE)", "signs": "differ"}, "rates": {"about": "By transition-state theory, at kT/h over the highest in free energy of the top and the two sides, with no tunnelling, diffusion or count of equivalent paths. Where two fragments meet, a constant is per site, and is to be multiplied by both coverages. The adsorbate's atoms vibrate harmonically on a rigid slab, with imaginary modes and those under 50 cm⁻¹ raised to that, which understates the entropy of what is loosely bound.", "°C": [200, 300, 400], "forward": {"rev-vdW-DF2_zero_point_change_to_the_top_eV": -0.13, "rev-vdW-DF2_prefactor_over_the_top_at_300_°C_per_s": "2.1e+12", "log10_rate_constant_per_s": {"rev-vdW-DF2": [7.2, 8.2, 8.8], "r²SCAN+rVV10": [7.4, 8.3, 9.0], "optB88-vdW": [6.2, 7.3, 8.1], "RPBE": [5.4, 6.6, 7.5], "range": [2.0, 1.7, 1.5], "range_without_RPBE": [1.2, 1.0, 0.9]}}, "backward": {"rev-vdW-DF2_zero_point_change_to_the_top_eV": 0.03, "rev-vdW-DF2_prefactor_over_the_top_at_300_°C_per_s": "1.7e+13", "log10_rate_constant_per_s": {"rev-vdW-DF2": [6.2, 7.4, 8.3], "r²SCAN+rVV10": [5.1, 6.6, 7.6], "optB88-vdW": [6.2, 7.5, 8.4], "RPBE": [8.2, 9.2, 9.8], "range": [3.1, 2.6, 2.2], "range_without_RPBE": [1.1, 0.9, 0.8]}}, "from_the_gas": {"about": "Of an ideal gas that is trapped at every collision, and then either leaves or takes this step, on 15 sites a nm².", "collisions_per_site_and_s_at_10_Pa": [9600.0, 8800.0, 8100.0], "log10_chance_per_collision": {"rev-vdW-DF2": [-2.1, -2.3, -2.4], "r²SCAN+rVV10": [-0.3, -0.7, -1.0], "optB88-vdW": [-2.3, -2.5, -2.6], "RPBE": [-14.3, -12.4, -11.0], "range": [14.0, 11.7, 10.0], "range_without_RPBE": [2.0, 1.8, 1.6]}}}, "in_rev-vdW-DF2": {"apart": {"cyclo[CH2CH2CH2CH2CH2]*": "no bond to the slab", "cyclo[CH2CH2CH2CH2CH]*": "C to 1 Rh; H to 1 Rh", "H*": "H to 3 Rh"}, "along_the_path": {"before": {"eV_against_the_top_on_the_structures_mesh": -0.58, "parting_C13–H14_Å": 1.12, "bonded": "no bond to the slab"}, "top": {"eV_against_the_top_on_the_structures_mesh": 0.0, "parting_C13–H14_Å": 1.56, "bonded": "C to 1 Rh; H to 2 Rh"}, "after": {"eV_against_the_top_on_the_structures_mesh": -0.44, "parting_C13–H14_Å": 2.52, "bonded": "H to 1 Rh; C to 1 Rh; H to 3 Rh"}}, "at_the_top": {"bonds_to_the_slab_Å": {"C13–Rh(s)": [2.28], "H14–Rh(s)": [1.67, 1.95]}, "own_bonds_Å": {"C1–C4": 1.54, "C4–C7": 1.54, "C7–C10": 1.53, "C1–C13": 1.53, "C10–C13": 1.54}, "bader_charge_e": 0.02, "bader_charges_e": {"C1": 0.02, "C4": 0.04, "C7": 0.03, "C10": 0.03, "C13": -0.12}, "work_function_eV": {"clean": 5.43, "with_it": 4.64}, "d_band_centre_of_the_bonded_atoms_when_clean_eV": -1.77, "largest_move_of_a_slab_atom_Å": 0.13, "wavenumbers_cm-1": "765i 48 54 73 105 147 202 248 395 546 586 644 770 824 840 874 889 897 953 979 1016 1041 1109 1132 1163 1183 1226 1243 1270 1291 1292 1370 1409 1429 1443 1636 2627 2872 2879 2922 2939 2959 2977 2996 2998", "structure_Å": "C1 0.00 0.00 2.97; H2 0.50 0.63 2.19; H3 -0.83 0.62 3.33; C4 1.03 -0.36 4.06; H5 1.86 0.36 4.11; H6 0.54 -0.37 5.05; C7 1.49 -1.78 3.70; H8 1.96 -2.32 4.54; H9 2.23 -1.74 2.88; C10 0.20 -2.45 3.20; H11 -0.44 -2.73 4.05; H12 0.38 -3.37 2.61; C13 -0.49 -1.34 2.40; H14 0.54 -1.50 1.25; H15 -1.59 -1.44 2.38; Rh(s) -0.70 -1.40 0.13; Rh(s) 2.05 -1.42 0.02"}}, "notes": ["In RPBE the reactant lies above the free molecule at this structure, so that method's rates here mean little.", "No barrier was sought between the gas and its adsorbed state."], "run_times": ["a search for a fragment's poses with the learned potential PET-MAD (79 atoms): 353 s on 16 vCPUs (AMD EPYC).", "a search for a step's saddles with the learned potential PET-MAD (79 atoms): 392 s on 16 vCPUs (AMD EPYC).", "rev-vdW-DF2 search for a saddle and its ends in our DFT code, with the learned potential PET-MAD choosing the steps, 2 runs (79 atoms): 365 to 700 s each on 16 vCPUs (AMD EPYC).", "rev-vdW-DF2 relaxation of a slab in our DFT code (64 atoms): 27 s on 16 vCPUs (AMD EPYC).", "rev-vdW-DF2 single point on a slab in our DFT code, with a search for lower electronic states, 3 runs (64 to 79 atoms): 18 to 247 s each on 16 vCPUs (AMD EPYC).", "r²SCAN+rVV10 single point on a slab in our DFT code, with a search for lower electronic states, 2 runs (64 to 79 atoms): 101 to 138 s each on 16 vCPUs (AMD EPYC).", "optB88-vdW single point on a slab in our DFT code, with a search for lower electronic states, 2 runs (64 to 79 atoms): 40 to 50 s each on 16 vCPUs (AMD EPYC).", "RPBE single point on a slab in our DFT code, with a search for lower electronic states, 2 runs (64 to 79 atoms): 29 to 36 s each on 16 vCPUs (AMD EPYC).", "searches for saddles and their ends with a learned potential, and not DFT (79 atoms): 17 s on one shared H100.", "rev-vdW-DF2 force constants of an adsorbate by finite differences in our DFT code, 3 runs (79 atoms): 377 to 412 s each on 16 vCPUs (AMD EPYC)."]}